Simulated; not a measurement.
{"title": "The residual resistivity of W5Si3 (W5Si3 type) with Si on sites of W, 6.2 for each 100 of all its sites, which is 10% of its W sites", "composition, at.%": {"Si": 43.8, "W": 56.2}, "the perfect crystal": "W5Si3 (W5Si3 type), I4/mcm (140)", "series": ["The residual resistivity of W5Si3 (W5Si3 type) with Si on sites of W", "The residual resistivity of W5Si3 (W5Si3 type) with defects, about 6 for each 100 of all the crystal's sites", "The residual resistivity of silicides with Si on sites of the other element, about 6 for each 100 of all the crystal's sites"], "method": "The Kubo–Greenwood formula, summed by our own script on the levels and velocities of plane-wave PAW DFT in VASP 6.6.1, in r²SCAN, PBEsol and LDA, all on structures that PBEsol relaxed at 400 eV on 2×2×2 k-points. Each method has one self-consistent run on each cell, on 8 other inequivalent k-points, at 400 eV, with a Gaussian smearing of 0.1 eV and the PBE PAW datasets Si and W. The runs have no spin, and no moments were tried. A periodic cell conducts perfectly by itself, so each one's conductivity, as a mean over directions, was summed with an added scattering rate η of 0.1 to 0.5 eV (a Lorentzian's half width), and fitted to 1/(ρ + aη) + cη. The result is the cells' mean ρ, and the extrapolation is our own. The atoms are at rest, so it leaves out phonons, as well as grain boundaries, surfaces, spin–orbit coupling and localisation beyond the cell.", "structures found by": "Three supercells of different shapes each had 72 Si and 120 W sites. In each, 12 random W atoms were replaced by Si. Each cell was shaken and relaxed on the learned potential PET-MAD, and PBEsol then relaxed its atoms and its cell. The disorder is frozen in, and wasn't annealed. We didn't calculate whether the crystal would hold so much, or would hold it in this form, so a real film may instead have other defects, clusters or a second phase.", "our tests": "We compared about 680 of our results with about 3 defects for each 100 sites, in PBEsol, with the dilute limit by another method and program, which they needn't match exactly. In hosts with ample carriers, about 530 defects with no spin gave a median of 0.99 times that limit, with four fifths between 0.78 and 1.22 times, and all between 0.3 and 2.5. Another 70 weak scatterers, whose limit is under 5 µΩ·cm, gave 0.8 to 2.3 times, and 34 that were run with spin 0.2 to 1.9. In semimetals and other hosts with few carriers, 46 gave 0.1 to 3.3 times. That leaves out the cases that we call unresolved and ten whose guests lay in another place, and no larger amount was compared. The functionals share these errors, so their spread is no bound on them.", "lab check": "This method narrowly passed its lab check on crystals. r²SCAN (or PBEsol, for three with moments) was off by a factor of 1.32 on average, where our limit for passing is 1.35, against the measured residual resistivities of 21 crystals with 2 to 26% of vacancies or solutes. It gave 0.6 to 1.3 times the measured value, but 3.5 times for one nitride whose perfect crystal is unstable. It put in the right order all ten pairs that differ only in amount, and whose measured values differ by over 20%. None had interstitials or exchanged atoms, and none was of NiAl, TiN, Ru, Mo, Rh or Ir.", "doubts": ["Spin–orbit coupling, which these values lack, raised the resistivity of a lone defect of their sort by 32% in our other runs."], "results": {"r²SCAN": {"the residual resistivity, in µΩ·cm": 136, "the same from each cell alone, µΩ·cm": [141, 129, 138], "the same from η of 0.2 to 0.6 eV, µΩ·cm": 137, "the same for the perfect crystal, which should give zero, µΩ·cm": 14.2, "states at the Fermi level, per eV and atom": 0.49, "the perfect crystal's states there": 0.45}, "PBEsol": {"the residual resistivity, in µΩ·cm": 133, "the same from each cell alone, µΩ·cm": [138, 126, 135], "the same from η of 0.2 to 0.6 eV, µΩ·cm": 134, "the same for the perfect crystal, which should give zero, µΩ·cm": 14.2, "states at the Fermi level, per eV and atom": 0.52, "the perfect crystal's states there": 0.5}, "LDA": {"the residual resistivity, in µΩ·cm": 133, "the same from each cell alone, µΩ·cm": [138, 126, 135], "the same from η of 0.2 to 0.6 eV, µΩ·cm": 134, "the same for the perfect crystal, which should give zero, µΩ·cm": 13.9, "states at the Fermi level, per eV and atom": 0.52, "the perfect crystal's states there": 0.5}}, "the methods' range, as % of their mean": 2, "the resistivity over the number of defects for each 100 of all the sites, µΩ·cm": {"r²SCAN": 22, "PBEsol": 21, "LDA": 21}, "each element's rough share of the states at the Fermi level within the atoms' spheres, in r²SCAN, %": {"Si": 4, "W": 96}, "the relaxed cells, in PBEsol": {"density, g/cm³": 13.6, "the perfect crystal's density, g/cm³": 14.8, "swelling over the perfect crystal with as many sites, % by volume (unsure by 0.5 points or more)": 0.1, "the largest principal strain of any cell against the perfect crystal, at equal volumes, % (unsure by up to 2 points)": 0.6, "rms move of the atoms from their sites, Å": 0.15, "shortest and typical distance from an atom of the first element to the nearest of the second, Å": {"Si–Si": [2.34, 2.47], "Si–W": [2.35, 2.5], "W–W": [2.43, 2.74]}}, "the first cell": {"vectors, Å": [[-9.571, -9.595, -0.002], [-9.594, 9.619, 0.004], [0.002, -0.004, -14.737]], "atoms, Å": [["Si", -14.42, 4.75, -8.61], ["Si", -4.88, -4.87, -11.04], ["Si", -11.19, 3.23, -9.89], ["Si", -3.15, -1.61, -9.84], ["Si", -11.17, 6.46, -12.37], ["Si", -3.21, 1.63, -12.38], ["Si", -9.61, 0.05, -6.13], ["Si", -9.64, 0.0, -8.61], ["Si", -6.44, -1.63, -7.41], ["Si", -7.93, 3.2, -7.34], ["Si", -6.36, 1.7, -9.61], ["Si", -7.96, 6.46, -9.83], ["Si", -14.37, -4.76, -8.61], ["Si", -14.37, -4.77, -11.05], ["Si", -11.22, -6.39, -9.89], ["Si", -12.67, -1.56, -9.84], ["Si", -11.21, -3.18, -12.38], ["Si", -12.73, 1.65, -12.19], ["Si", -10.23, -2.5, -9.8], ["Si", -14.34, 4.8, -3.69], ["Si", -14.29, 4.8, -6.12], ["Si", -11.28, 3.2, -4.94], ["Si", -3.2, -1.65, -4.87], ["Si", -11.18, 6.47, -7.37], ["Si", -3.04, 1.63, -7.48], ["Si", -0.06, 0.04, -6.18], ["Si", -9.61, -9.53, -8.58], ["Si", -16.0, -1.59, -7.34], ["Si", -7.78, -6.51, -7.42], ["Si", -16.0, 1.77, -9.85], ["Si", -7.88, -3.06, -9.76], ["Si", -10.23, -7.0, -7.35], ["Si", -7.34, -5.4, -9.81], ["Si", -9.57, -0.01, -1.2], ["Si", -9.6, 0.03, -3.67], ["Si", -6.4, -1.6, -2.61], ["Si", -7.93, 3.2, -2.4], ["Si", -6.45, 1.64, -4.97], ["Si", -7.98, 6.43, -4.9], ["Si", -4.07, 2.32, -5.03], ["Si", -5.49, 2.27, -2.31], ["Si", -4.82, 4.68, -3.68], ["Si", -14.31, -4.69, -6.13], ["Si", -11.28, -6.49, -4.92], ["Si", -12.78, -1.7, -4.88], ["Si", -11.21, -3.18, -7.15], ["Si", -12.69, 1.64, -7.51], ["Si", -9.11, -4.97, -6.14], ["Si", -11.84, -4.21, -4.93], ["Si", -4.79, -4.8, -13.53], ["Si", -14.36, 4.8, -1.21], ["Si", -11.39, 3.15, -0.12], ["Si", -3.19, -1.62, -14.66], ["Si", -11.19, 6.46, -2.41], ["Si", -3.12, 1.65, -2.35], ["Si", -7.11, -0.69, -0.18], ["Si", -9.58, -9.57, -1.24], ["Si", -9.56, -9.58, -3.7], ["Si", -16.01, -1.61, -2.44], ["Si", -7.93, -6.4, -2.56], ["Si", -16.09, 1.65, -4.93], ["Si", -7.96, -3.13, -5.0], ["Si", -13.74, 2.27, -4.86], ["Si", -9.57, 0.05, -11.04], ["Si", -9.3, -0.01, -13.48], ["Si", -6.45, -1.68, -12.14], ["Si", -7.99, 3.15, -12.32], ["Si", -6.48, 1.66, -14.66], ["Si", -8.04, 6.42, -14.52], ["Si", -9.92, 4.48, -13.5], ["Si", -7.1, 0.68, -12.07], ["Si", -14.37, -4.77, -13.51], ["Si", -4.89, 4.76, -1.25], ["Si", -11.25, -6.39, -0.11], ["Si", -12.74, -1.62, 0.0], ["Si", -11.2, -3.18, -2.36], ["Si", -12.72, 1.59, -2.46], ["Si", -9.57, -9.54, -11.04], ["Si", -9.57, -9.55, -13.51], ["Si", -15.99, -1.59, -12.3], ["Si", -7.94, -6.43, -12.4], ["Si", -16.08, 1.65, -0.04], ["Si", -7.98, -3.13, -14.67], ["Si", -13.75, 2.26, -0.01], ["W", -5.44, -2.61, -9.82], ["W", -8.89, 7.53, -12.26], ["W", -4.77, 0.06, -11.03], ["W", -9.56, 4.87, -11.17], ["W", -12.24, 5.56, -9.83], ["W", -2.16, -0.7, -12.3], ["W", -10.28, 7.47, -9.81], ["W", -7.4, -0.57, -9.84], ["W", -6.95, 5.53, -12.24], ["W", -4.08, -2.65, -12.25], ["W", -10.29, 2.21, -7.35], ["W", -4.06, 2.68, -9.81], ["W", -9.57, 4.83, -8.63], ["W", -4.76, -0.01, -8.58], ["W", -7.45, 0.74, -7.33], ["W", -6.97, 4.1, -9.82], ["W", -5.39, 2.68, -7.23], ["W", -12.19, 4.16, -7.41], ["W", -2.15, 0.7, -9.87], ["W", -8.87, 2.2, -9.79], ["W", -15.09, -2.58, -9.86], ["W", -8.96, -2.16, -12.05], ["W", -14.39, 0.02, -11.05], ["W", -9.6, -4.81, -11.03], ["W", -12.21, -4.03, -9.88], ["W", -11.69, -0.67, -12.31], ["W", -17.02, -0.66, -9.82], ["W", -6.95, -4.15, -12.23], ["W", -13.63, -2.59, -12.27], ["W", -5.52, -2.64, -4.93], ["W", -8.85, 7.48, -7.37], ["W", -4.75, -0.01, -6.15], ["W", -9.59, 4.83, -6.14], ["W", -12.2, 5.53, -4.9], ["W", -2.15, -0.71, -7.4], ["W", -10.28, 7.49, -4.91], ["W", -7.45, -0.69, -4.95], ["W", -6.95, 5.55, -7.39], ["W", -4.08, -2.67, -7.38], ["W", -13.69, 2.68, -9.84], ["W", -9.66, -4.72, -8.45], ["W", -14.4, 0.04, -8.61], ["W", -16.98, 0.72, -7.4], ["W", -14.89, 2.64, -7.13], ["W", -12.29, -5.43, -7.34], ["W", -11.72, 0.75, -9.83], ["W", -8.92, -7.41, -9.69], ["W", -10.35, 2.21, -2.45], ["W", -9.6, 4.82, -3.64], ["W", -4.79, 0.11, -3.68], ["W", -7.46, 0.69, -2.37], ["W", -6.95, 4.12, -4.96], ["W", -12.21, 4.18, -2.46], ["W", -2.16, 0.61, -4.83], ["W", -8.88, 2.22, -4.85], ["W", -15.09, -2.65, -4.88], ["W", -8.97, -2.1, -7.44], ["W", -14.36, 0.0, -6.14], ["W", -11.77, -0.71, -7.31], ["W", -10.32, -2.12, -4.91], ["W", -17.04, -0.69, -4.91], ["W", -6.9, -4.17, -7.46], ["W", -13.69, -2.57, -7.49], ["W", -5.54, -2.63, -14.73], ["W", -8.88, 7.48, -2.45], ["W", -4.78, -0.05, -1.22], ["W", -9.58, 4.88, -1.09], ["W", -12.23, 5.53, -14.71], ["W", -2.17, -0.73, -2.42], ["W", -10.29, 7.53, -14.72], ["W", -6.98, 5.51, -2.47], ["W", -4.08, -2.64, -2.47], ["W", -10.26, -7.41, -2.5], ["W", -9.56, -4.75, -3.82], ["W", -14.39, -0.02, -3.68], ["W", -17.02, 0.75, -2.46], ["W", -6.88, -5.47, -4.89], ["W", -14.97, 2.66, -2.45], ["W", -12.22, -5.43, -2.55], ["W", -11.75, 0.73, -4.88], ["W", -8.98, -7.43, -5.11], ["W", -10.3, 2.15, -12.32], ["W", -4.18, 2.66, -0.08], ["W", -4.89, -0.02, -13.49], ["W", -6.98, 4.17, -14.64], ["W", -5.53, 2.66, -12.25], ["W", -12.28, 4.18, -12.26], ["W", -2.17, 0.73, 0.0], ["W", -8.93, 2.21, -0.04], ["W", -15.12, -2.62, -14.73], ["W", -8.88, -2.14, -2.48], ["W", -14.37, 0.0, -1.23], ["W", -9.55, -4.79, -1.28], ["W", -12.25, -4.08, -14.73], ["W", -11.76, -0.78, -2.48], ["W", -10.27, -2.12, -0.01], ["W", -17.03, -0.69, 0.0], ["W", -6.92, -4.04, -2.44], ["W", -13.71, -2.68, -2.42], ["W", -10.31, -7.41, -12.3], ["W", -9.6, -4.81, -13.53], ["W", -14.36, 0.0, -13.51], ["W", -17.01, 0.77, -12.26], ["W", -6.96, -5.52, -0.05], ["W", -15.0, 2.65, -12.5], ["W", -12.23, -5.53, -12.29], ["W", -11.71, 0.69, -0.01], ["W", -8.94, -7.41, -0.02]]}, "notes_on_the_results": {"doubts": ["The perfect crystal should give zero, but gives 14 µΩ·cm in r²SCAN, 14 µΩ·cm in PBEsol and 14 µΩ·cm in LDA, as the fit can take low transitions between a crystal's own bands for scattering. But these cells' spectrum in PBEsol is flat on average up to 0.3 eV, and each method's value is within 10% of what its lowest 0.05 eV gives with no fit, so the fit probably doesn't err so here."]}, "run_times": ["relaxations with the learned potential PET-MAD, and not DFT, 4 runs (192 atoms): 25 to 41 s each on 4 vCPUs (Intel Xeon).", "PBEsol relaxation, in VASP, 4 runs (192 atoms): 840 to 2,489 s each on 32 vCPUs (AMD EPYC, Intel Xeon).", "r²SCAN single point with optical matrix elements, in VASP, 6 runs (192 atoms): 1,108 to 2,710 s each on 32 vCPUs (AMD EPYC).", "PBEsol single point with optical matrix elements, in VASP, 6 runs (192 atoms): 904 to 2,675 s each on 32 vCPUs (AMD EPYC, Intel Xeon).", "LDA single point with optical matrix elements, in VASP, 6 runs (192 atoms): 1,103 to 1,863 s each on 32 vCPUs (AMD EPYC, Intel Xeon)."]}